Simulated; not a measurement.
{"property": "XPS core-level shifts at a defect", "host": "wurtzite AlN", "formula": "AlN", "space_group": "P6_3mc", "defect": "P on a site of Al", "symbol": "P_Al(0)", "charge": 0, "series": ["Core-level shifts of P in wurtzite AlN", "Core-level shifts of the host's atoms around a guest on a site of Al in wurtzite AlN"], "method": "Every value is calculated by DFT, and not measured, in the plane-wave PAW program VASP 6.6.1. The cell has 160 sites, on a lattice from r²SCAN in our DFT code, with one mean-value k-point, a cutoff of 410 eV and the PAW files Al_GW, N and P_GW. The start is the lowest state of this charge in an earlier search of many sites, shapes and spins, in r²SCAN and HSE06. Its relaxation is in the meta-GGA r²SCAN, as a closed shell. That state's bonds, charges and core levels are used to choose at most three atoms, within 5.5 Å of the defect. On that structure, r²SCAN, the screened hybrid HSE06 and the GGA PBEsol give each one's binding energy as the difference of two total energies (ΔSCF), without and with a whole core hole. Its electron leaves the cell, the valence electrons relax, and the atoms and the other core electrons are held. The hole has no spin, and there is no spin–orbit coupling. Such an energy holds a constant of the PAW file, so only its shift is given, from a reference in the same supercell. Our own code aligns each cell with the perfect one by its far atoms' core levels, and takes out the potential of a charged defect's images, as Kumagai and Oba's point charges (Phys. Rev. B 89, 195205) in the crystal's calculated static permittivity. Bader charges are from critic2, with the smooth valence density summed in the whole density's basins, so they can differ from all-electron ones. The warm-ups start from neutral atoms' density, which in a charged cell draws a harmless warning from VASP's mixer (BRMIX).", "definitions": "A positive shift is to a higher binding energy. It's that between two peaks of one sample, with one Fermi level, in the limit of few defects. A defect that moves the Fermi level also moves all the peaks together, which isn't counted. A charged defect's own potential is counted, with no screening by free carriers or by a nearby defect of the other sign. The initial-state part is from the Kohn–Sham core level in the ground state, and the screening part is the rest, which is negative where the electrons screen the hole better than at the reference. The final state is the one that an SCF with a closed shell reached, and there are no satellites, widths or intensities. Few atoms lie beside a dilute defect, so a shift doesn't show that its peak could be seen. A small v is a vacancy.", "lab_check": "This method missed its lab check, whose mark was a mean miss of 25%. On 36 shifts of a host's atom with one or two known bonds changed, r²SCAN's mean miss was 0.63 eV, or 56% of the measured shifts' mean size (59% in HSE06 and 52% in PBEsol). Of the 34 that were measured at 0.3 eV or more, it gave 33 the right sign and 1 almost no shift, but it gave the smaller shift of Si–H in silicon the wrong sign. All are lines of O, C, Si, Ge or As, so no metal's line was checked, and none was measured at a lone defect in a bulk crystal. They are of the same bond at a surface, at an interface or in a film, where its strain, screening and charge differ. Our shift was too large in 13 of the 14 where our defect was charged (mostly O–H), and too small in 15 of the 22 where it was neutral. On 6 shifts between two forms of a guest, mostly in heavily doped or implanted samples, r²SCAN's mean miss was 2.55 eV (89%), with every sign right. Most of that miss is from two shifts in SiO₂ between forms of opposite charge, which it made about 2.5 times too large.", "known_error": "In our tests in r²SCAN, a cell about twice as large moved 35 shifts at 16 charged defects by a mean 0.02 eV (1.5% of their mean size) and at most 0.08, and 12 shifts at 6 neutral ones by a mean 0.04 eV (6%) and at most 0.15, at a deep defect in silicon. A cutoff of 600 eV with harder PAW files for the light elements moved 20 shifts by a mean 0.01 eV (0.7%). Like atoms' core levels in the perfect cells differ by up to 0.04 eV, and mostly by under 0.01, so a shift of under 0.1 eV means little. Searching 47 defects again, with three times the random moves, found a state that was over 0.1 eV lower at 5 of their 154 stable charges (3%), all in oxides.", "notes": ["In our tests on a few gas molecules, the frozen core of this PAW file for P made P 2p shifts about 8% larger than all-electron ΔSCF's in PySCF.", "In our tests on a few gas molecules, the frozen core of this PAW file for Al put two Al 2p shifts a mean 0.15 eV (12%) off all-electron ΔSCF's in PySCF."], "lines": [{"line": "P 2p", "atom": "P1", "which": "the defect's own P", "neighbours_in_r²SCAN": "3 N at 1.78 Å", "Bader_charge_in_r²SCAN_e": 1.87, "against": "the line of P_Al(+2) in the same crystal", "shift_eV": {"r²SCAN": -3.31, "HSE06": -3.3, "PBEsol": -3.08}, "agreement_between_methods": "The three methods agree on the sign. They span 0.23 eV, or 7% of their mean size.", "parts_in_r²SCAN_eV": {"initial_state": -3.22, "screening": -0.09}, "alignment_and_images_included_in_r²SCAN_eV": -0.79, "reference_sites_in_r²SCAN": [{"neighbours": "4 N at 1.69 to 1.70 Å", "Bader_charge_e": 3.3}]}, {"line": "N 1s", "atom": "N3", "which": "the N whose bonds the defect changes most, or one of several such, which is on or near a site of its own, 1.8 Å from the nearest part of the defect", "neighbours_in_r²SCAN": "1 P at 1.78 Å and 3 Al at 1.91 to 1.97 Å", "Bader_charge_in_r²SCAN_e": -2.25, "against": "the line of N in the perfect crystal", "shift_eV": {"r²SCAN": 0.93, "HSE06": 0.94, "PBEsol": 0.88}, "agreement_between_methods": "The three methods agree on the sign. They span 0.06 eV, or 7% of their mean size.", "parts_in_r²SCAN_eV": {"initial_state": 1.2, "screening": -0.27}, "alignment_and_images_included_in_r²SCAN_eV": 0.04, "reference_sites_in_r²SCAN": [{"neighbours": "4 Al at 1.89 to 1.90 Å", "Bader_charge_e": -2.4}]}, {"line": "Al 2p", "atom": "Al17", "which": "the Al whose bonds the defect changes most, or one of several such, which is on or near a site of its own, 4.8 Å from the nearest part of the defect", "neighbours_in_r²SCAN": "5 N at 1.94 to 2.06 Å", "Bader_charge_in_r²SCAN_e": 2.42, "against": "the line of Al in the perfect crystal", "shift_eV": {"r²SCAN": -0.41, "HSE06": -0.42, "PBEsol": -0.4}, "agreement_between_methods": "The three methods agree on the sign. They span 0.02 eV, or 5% of their mean size.", "parts_in_r²SCAN_eV": {"initial_state": -0.32, "screening": -0.09}, "alignment_and_images_included_in_r²SCAN_eV": 0.04, "reference_sites_in_r²SCAN": [{"neighbours": "4 N at 1.89 to 1.90 Å", "Bader_charge_e": 2.4}]}], "structure_in_r²SCAN": {"shape": "One P lies on a 4-fold site of Al, with 3 N at 1.78 Å. Of the host's other atoms, these have drawn together: N–Al from 3.08 to 2.01 Å.", "largest_force_eV_per_Å": 0.03, "triplet_above_the_closed_shell_at_this_structure_and_k_point_eV": 2.8, "nearest_and_most_shifted_atoms": {"columns": "atom, x, y and z (Å from the defect's middle), Bader charge (e), and initial-state shift (eV; Al 2p, N 1s and P 2p) from its own site in the perfect crystal, or for one of the defect's own atoms from its reference", "rows": ["P1 0.000 0.000 0.000 +1.87 -3.22", "N2 -0.002 1.659 -0.639 -2.25 +1.20", "N3 -1.439 -0.828 -0.641 -2.25 +1.20", "N4 1.439 -0.829 -0.644 -2.25 +1.20", "N5 -0.002 0.006 2.804 -2.36 -1.62", "Al6 1.524 -2.666 0.052 +2.40 +0.43", "Al7 -1.525 -2.667 0.055 +2.40 +0.41", "Al8 1.545 2.658 0.059 +2.40 +0.40", "Al9 -1.549 2.658 0.061 +2.40 +0.40", "Al10 3.078 0.016 0.055 +2.40 +0.43", "Al11 -3.082 0.014 0.055 +2.40 +0.43", "Al12 -1.537 -0.886 -2.552 +2.40 +0.13", "Al13 1.536 -0.888 -2.555 +2.40 +0.13", "Al14 -0.001 1.780 -2.553 +2.40 +0.15", "N15 0.000 0.003 -3.132 -2.39 +0.01", "Al16 1.561 -0.897 2.676 +2.40 -0.40", "Al17 -0.002 0.004 4.811 +2.42 -0.32", "N18 1.666 -0.961 4.571 -2.39 -0.66", "N19 -1.670 -0.960 4.572 -2.39 -0.66", "N20 -0.002 1.932 4.577 -2.39 -0.67"]}, "references": {"P_Al(+2)": "One P lies on a 4-fold site of Al, with 4 N at 1.69 to 1.70 Å."}, "primitive_cell_Å": ["3.1071 0.0000 0.0000", "-1.5536 2.6908 0.0000", "0.0000 0.0000 4.9789"], "supercell_matrix": [[-4, 0, 0], [1, -2, 2], [2, 5, 0]], "nearest_image_Å": 12.4}, "run_times": ["r²SCAN relaxation in VASP, with core levels and a triplet's single point, 2 runs (160 atoms): 303 to 427 s each on 16 vCPUs (AMD EPYC, Intel Xeon).", "r²SCAN relaxation of the perfect cell in VASP, with core levels (160 atoms): 205 s on 16 vCPUs (AMD EPYC).", "r²SCAN single point in VASP, and its Bader charges in critic2, 3 runs (160 atoms): 185 to 262 s each on 16 vCPUs (AMD EPYC).", "r²SCAN single points without a core hole and with each, in VASP, from a semilocal warm-up, 4 runs (160 atoms): 252 to 844 s each on 16 vCPUs (AMD EPYC, Intel Xeon).", "HSE06 single point without a core hole, in VASP, from a semilocal warm-up, 3 runs (160 atoms): 440 to 627 s each on 16 vCPUs (Intel Xeon).", "HSE06 single point with a core hole, in VASP, from a semilocal warm-up, 6 runs (160 atoms): 362 to 740 s each on 16 vCPUs (AMD EPYC, Intel Xeon).", "PBEsol single points without a core hole and with each, in VASP, from a semilocal warm-up, 4 runs (160 atoms): 89 to 313 s each on 16 vCPUs (AMD EPYC, Intel Xeon).", "PBEsol single point without a core hole, in VASP, from a semilocal warm-up (160 atoms): 59 s on 16 vCPUs (Intel Xeon)."]}